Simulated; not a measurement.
{"formula": "Na3YBi2S6", "space_group": "C2/m", "property": "orbital make-up of the electronic states", "method": {"name": "r²SCAN, with Löwdin's projections of the states", "program": "our DFT code", "known_error": "In our tests on 61 crystals, our DFT code and VASP agreed within 0.05 eV on a centre and 1 point on a share nine times in ten, but another choice of orbitals often changes a share by 10 to 60% of itself, and typically moves a centre by 0.1 eV, or by 0.3 for an early metal's d and 0.7 for a metal's p."}, "notes": ["Our DFT code projects the states on free atoms' orbitals, made orthogonal by Löwdin's method, and our own script averages over energy, so counts and shares are approximate.", "A shell's centre is the mean energy of the middle 80% of its filled states, over all its element's atoms, and its marks are the means around their 10% and 90% points. Its count includes its share of the bonds, so a formally empty shell has one too.", "Energies are from the valence-band top, and states are counted down to −17 eV. A shell may have gaps between its marks, so its centre is a mean and needn't be a level. Weight in a distant band can pull a mark far out, and the centre too.", "The shares of the highest filled and the lowest empty state are means over any states that are degenerate with them. Those within 0.3 eV can differ, since a flatter band nearby can outweigh that state.", "The rest of the states lies in shells that aren't named, such as most elements' outer s, or in no orbital, as between the atoms. Most metals' empty p shells aren't projected on, so their neighbours' counts and shares take in part of that weight.", "The d shell of Y is wide enough to take in part of the neighbours' states, so its weight in the filled states can be too high.", "These states are calculated without spin–orbit coupling, which would split Bi 6p.", "The remaining notes are on the crystal's structure and ground state.", "Without spin–orbit coupling, the gap in r²SCAN of a compound of Pb, Bi or Po can be far wider than the real one, as it is in PbTe and Bi₂Te₃.", "With spin–orbit coupling a gap in r²SCAN is usually too narrow, so it needn't be nearer the real one than the gap without."], "values": {"filled_shells": {"Y 4d": {"electrons_per_atom": 1.7, "centre_eV": null, "lower_mark_eV": null, "upper_mark_eV": -0.9}, "Bi 6s": {"electrons_per_atom": 2.0, "centre_eV": -9.62, "lower_mark_eV": -13.2, "upper_mark_eV": -2.1}, "Bi 6p": {"electrons_per_atom": 2.1, "centre_eV": null, "lower_mark_eV": null, "upper_mark_eV": -2.3}, "S 3p": {"electrons_per_atom": 4.9, "centre_eV": -1.92, "lower_mark_eV": -3.7, "upper_mark_eV": -0.7}}, "shares_within_0.3_eV_of_the_valence_band_top_percent": {"S 3p": 83, "Bi 6s": 13, "Y 4d": 2, "Bi 6p": 1, "the rest": 2}, "shares_within_0.3_eV_of_the_conduction_band_bottom_percent": {"Bi 6p": 59, "S 3p": 18, "Y 4d": 1, "the rest": 22}, "shares_of_the_highest_filled_state_percent": {"S 3p": 85, "Bi 6s": 13, "the rest": 1}, "shares_of_the_lowest_empty_state_percent": {"Bi 6p": 61, "S 3p": 17, "Y 4d": 1, "the rest": 22}}, "structure": {"cell": {"a": 6.983, "b": 12.095, "c": 7.074, "beta": 109.23}, "sites": [["Na", "2a", 0, 0, 0], ["Na", "4g", 0, 0.3293, 0], ["Y", "2d", 0, 0.5, 0.5], ["Bi", "4h", 0, 0.1662, 0.5], ["S", "4i", 0.2521, 0, 0.7347], ["S", "8j", 0.2412, 0.337, 0.7344]], "relaxed_in": "r²SCAN", "starting_structure": "a calculated one from the Alexandria database"}, "ground_state": {"method": "r²SCAN", "program": "our DFT code", "energy_above_hull_meV_per_atom": 0, "magnetic_order": "none"}, "notes_on_the_results": {"notes": ["Part of Y 4d lies far down, among the s bands, which pull its lower mark down to −11.9 eV, and can pull its centre too, which comes out at −3.45 eV, so neither is given as a value.", "Part of Bi 6p lies far down, among the s bands, which pull its lower mark down to −11.9 eV, and can pull its centre too, which comes out at −4.22 eV, so neither is given as a value."]}, "run_times": {"this_property": ["Our DFT code, r²SCAN single point with density of states (12 atoms, 100 k-points, 900-point k-mesh for the density of states): 26 s on 16 vCPUs (AMD EPYC)."]}}